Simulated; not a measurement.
{"material": "β-Al₀.₇₅In₀.₂₅GaO₃/β-Al₀.₂₅Ga₁.₇₅O₃ on β-Ga₂O₃(001)", "family": "junctions of β-Ga₂O₃'s alloys", "design": {"substrate": "beta-Ga2O3", "face": "001", "first": "beta-Al0.75In0.25GaO3", "second": "beta-Al0.25Ga1.75O3"}, "junction": "β-Al₀.₇₅In₀.₂₅GaO₃/β-Al₀.₂₅Ga₁.₇₅O₃ on β-Ga₂O₃(001)", "structure": "β-gallia", "substrate": "β-Ga₂O₃", "face": "(001)", "method": {"program": "dft", "version": "0.2.0 for most permittivities and relaxations of superlattices", "settings": "PAW at 520 eV. Each layer is relaxed in r²SCAN as a strained bulk crystal. Its band edges are those of a dielectric-dependent hybrid, which is PBE0 with its share of exact exchange set once to the inverse of the layer's electronic permittivity in r²SCAN. r²SCAN adds the shifts from a finer k-mesh and from spin–orbit coupling. The potentials at the atoms of an r²SCAN superlattice line up the two layers, whose middles are held while the interfaces relax, and the barriers are the mean of its two interfaces'."}, "check_against_measurements": {"summary": "The barrier for electrons was compared with 10 measured junctions of β-(Al,Ga)₂O₃ on β-Ga₂O₃ (Bhuiyan et al., 2020, 2021 and 2023; Wakabayashi et al., 2018), each a valence offset from photoemission plus measured gaps, with up to 52% Al, which was rounded to eighths. Its mean error was 0.07 eV in a value and 0.12 eV in a change between two junctions, but nine of the ten come from one laboratory and are uncertain by 0.15 to 0.2 eV, and four are on (100), which isn't offered here since its calculated value depends by up to 0.2 eV on where the alloy's cell is cut. The barrier for holes, on which the type of alignment rests, failed its check, and the face's effect, alloys with In or more Al, other substrates and the gaps are unchecked.", "properties": {"barrier for electrons": {"bar": "met", "least_change_taken_as_resolved": "0.2 eV"}}, "failed": {"barrier for holes": "an error in a change of 0.133 eV, against a bar of 0.06 and 0.125 for predicting no change"}}, "warnings": "An alloy is one small ordered cell, the interfaces are undoped, and the atoms don't vibrate. Whether a layer could be grown, or would relax its strain, separate or take another structure, is untested.", "definitions": "The barrier for electrons is the second layer's conduction edge less the first's, and that for holes is the first's valence edge less the second's. Of the four methods, the last is the result, and the only one that the check against measurements speaks of. The substrate only sets the lattice in the plane. Strain is positive under tension, against a lattice that in an alloy is interpolated linearly between calculated ones.", "barriers_from_the_first_layer_into_the_second_eV": {"r²SCAN": {"electrons": -0.244, "holes": 0.091}, "HSE06": {"electrons": -0.203, "holes": 0.085}, "dielectric-dependent hybrid": {"electrons": -0.255, "holes": -0.01}, "that hybrid with spin–orbit coupling": {"electrons": -0.255, "holes": -0.01}}, "calculated_alignment": "between straddling and staggered, as one barrier is under 0.1 eV", "layers": [{"material": "β-Al₀.₇₅In₀.₂₅GaO₃", "is_an_ordered_model_of_an_alloy": true, "strains_along_the_cell_vectors_in_the_plane_percent": [-0.11, 0.07], "principal_strains_in_the_plane_percent": [-0.11, 0.07], "strain_along_the_growth_percent": 0.21, "mean_bonds_A": {"In–O": 2.134, "Al–O": 1.952, "Ga–O in tetrahedra": 1.848}, "electronic_permittivity_r2scan": 3.5, "share_of_exact_exchange": 0.286, "orbitals_of_the_edges_r2scan": {"valence": {"O 2p": 0.982, "Ga 3d": 0.009}, "conduction": {"O 2s": 0.293, "O 2p": 0.071, "In 5s": 0.152, "Al 3s": 0.125, "Ga 4s": 0.345, "Ga 4p": 0.008}}, "gap_eV": {"r²SCAN": 3.299, "HSE06": 4.403, "dielectric-dependent hybrid": 5.495, "that hybrid with spin–orbit coupling": 5.496}, "structure_before_relaxing_A": {"symbols": ["O", "O", "O", "O", "O", "O", "O", "O", "O", "O", "O", "O", "In", "Al", "Al", "Al", "Ga", "Ga", "Ga", "Ga"], "cell": [[12.254, 0.0, 0.0], [0.0, 3.039, 0.0], [-1.343293, 0.0, 5.632885]], "positions": [[1.874148, 0.0, 0.619617], [8.001148, 1.5195, 0.619617], [5.732758, 0.0, 1.447651], [11.859758, 1.5195, 1.447651], [9.547039, 0.0, 2.461571], [3.420039, 1.5195, 2.461571], [1.363668, 0.0, 3.171314], [7.490668, 1.5195, 3.171314], [5.177949, 0.0, 4.185233], [-0.949051, 1.5195, 4.185233], [9.036559, 0.0, 5.013267], [2.909559, 1.5195, 5.013267], [7.665846, 0.0, 1.768726], [1.538846, 1.5195, 1.768726], [3.244861, 0.0, 3.864159], [9.371861, 1.5195, 3.864159], [10.875765, 0.0, 1.154741], [4.748765, 1.5195, 1.154741], [0.034942, 0.0, 4.478143], [6.161942, 1.5195, 4.478143]]}, "structure_after_relaxing_A": {"symbols": ["O", "O", "O", "O", "O", "O", "O", "O", "O", "O", "O", "O", "In", "Al", "Al", "Al", "Ga", "Ga", "Ga", "Ga"], "cell": [[12.254, 0.0, 0.0], [0.0, 3.039, 0.0], [-1.369982, 0.0, 5.64398]], "positions": [[1.860634, -0.0, 0.684577], [8.053417, 1.5195, 0.452719], [5.545358, 0.0, 1.35863], [11.956589, 1.5195, 1.500526], [9.674796, -0.0, 2.593518], [3.307702, 1.5195, 2.451292], [1.361342, 0.0, 3.170781], [7.562105, 1.5195, 3.339282], [5.035509, 0.0, 4.094743], [-0.94252, 1.5195, 4.248225], [9.186538, 0.0, 5.064156], [2.862041, 1.5195, 4.898845], [7.629882, -0.0, 1.793248], [1.511179, 1.5195, 1.809428], [3.173272, 0.0, 3.794444], [9.465097, 1.5195, 3.966608], [10.953146, -0.0, 1.218955], [4.554467, 1.5195, 1.057027], [0.052986, -0.0, 4.530886], [6.03664, 1.5195, 4.411907]]}}, {"material": "β-Al₀.₂₅Ga₁.₇₅O₃", "is_an_ordered_model_of_an_alloy": true, "strains_along_the_cell_vectors_in_the_plane_percent": [0.46, 0.53], "principal_strains_in_the_plane_percent": [0.46, 0.53], "strain_along_the_growth_percent": -0.31, "mean_bonds_A": {"Al–O": 1.949, "Ga–O": 1.999, "Ga–O in tetrahedra": 1.846}, "electronic_permittivity_r2scan": 3.67, "share_of_exact_exchange": 0.272, "orbitals_of_the_edges_r2scan": {"valence": {"O 2p": 0.985, "Ga 4p": 0.006, "Ga 3d": 0.006}, "conduction": {"O 2s": 0.313, "O 2p": 0.026, "Al 3s": 0.04, "Ga 4s": 0.609, "Ga 4p": 0.011}}, "gap_eV": {"r²SCAN": 3.146, "HSE06": 4.284, "dielectric-dependent hybrid": 5.231, "that hybrid with spin–orbit coupling": 5.231}, "structure_before_relaxing_A": {"symbols": ["O", "O", "O", "O", "O", "O", "O", "O", "O", "O", "O", "O", "Al", "Ga", "Ga", "Ga", "Ga", "Ga", "Ga", "Ga"], "cell": [[12.254, 0.0, 0.0], [0.0, 3.039, 0.0], [-1.379751, 0.0, 5.600458]], "positions": [[1.870137, 0.0, 0.61605], [7.997137, 1.5195, 0.61605], [5.723388, 0.0, 1.439318], [11.850388, 1.5195, 1.439318], [9.531107, 0.0, 2.4474], [3.404107, 1.5195, 2.4474], [1.343142, 0.0, 3.153058], [7.470142, 1.5195, 3.153058], [5.150861, 0.0, 4.16114], [-0.976139, 1.5195, 4.16114], [9.004112, 0.0, 4.984407], [2.877112, 1.5195, 4.984407], [7.654398, 0.0, 1.758544], [1.527398, 1.5195, 1.758544], [3.219851, 0.0, 3.841914], [9.346851, 1.5195, 3.841914], [10.868291, 0.0, 1.148094], [4.741291, 1.5195, 1.148094], [0.005958, 0.0, 4.452364], [6.132958, 1.5195, 4.452364]]}, "structure_after_relaxing_A": {"symbols": ["O", "O", "O", "O", "O", "O", "O", "O", "O", "O", "O", "O", "Al", "Ga", "Ga", "Ga", "Ga", "Ga", "Ga", "Ga"], "cell": [[12.254, 0.0, 0.0], [0.0, 3.039, 0.0], [-1.396486, 0.0, 5.599711]], "positions": [[1.843575, 0.0, 0.601526], [7.944416, 1.5195, 0.662049], [5.793474, 0.0, 1.457774], [11.838712, 1.5195, 1.433347], [9.459689, 0.0, 2.403429], [3.411451, 1.5195, 2.442727], [1.345476, 0.0, 3.159349], [7.452186, 1.5195, 3.119068], [5.154377, -0.0, 4.171498], [-1.017407, 1.5195, 4.142018], [8.970772, 0.0, 4.974599], [2.899218, 1.5195, 5.010889], [7.633197, -0.0, 1.765073], [1.512568, 1.5195, 1.756513], [3.24458, 0.0, 3.853358], [9.325012, 1.5195, 3.817096], [10.842099, -0.0, 1.146138], [4.790543, 1.5195, 1.178612], [-0.018542, 0.0, 4.432052], [6.149741, 1.5195, 4.47]]}}], "superlattice": {"thicknesses_A": {"β-Al₀.₂₅Ga₁.₇₅O₃": 14.0, "β-Al₀.₇₅In₀.₂₅GaO₃": 14.1}, "atoms_held": [1, 4, 7, 10, 13, 16, 19, 21, 23, 25, 26, 28, 31, 34, 37, 39, 41, 44, 46, 48, 51, 53, 54, 56, 58, 60, 63, 66, 69, 72, 75, 78, 80, 82, 85, 88, 91, 93, 95, 98], "structure_before_relaxing_A": {"symbols": ["O", "O", "O", "O", "O", "O", "O", "O", "O", "O", "O", "O", "O", "O", "O", "O", "O", "O", "O", "O", "O", "O", "O", "O", "O", "O", "O", "O", "O", "O", "Al", "Al", "Al", "Ga", "Ga", "Ga", "Ga", "Ga", "Ga", "Ga", "Ga", "Ga", "Ga", "Ga", "Ga", "Ga", "Ga", "Ga", "Ga", "Ga", "O", "O", "O", "O", "O", "O", "O", "O", "O", "O", "O", "O", "O", "O", "O", "O", "O", "O", "O", "O", "O", "O", "O", "O", "O", "O", "O", "O", "O", "O", "In", "In", "Al", "Al", "Al", "Al", "Al", "Al", "Al", "Al", "Ga", "Ga", "Ga", "Ga", "Ga", "Ga", "Ga", "Ga", "Ga", "Ga"], "cell": [[12.254, 0.0, 0.0], [0.0, 3.039, 0.0], [5.33783, 0.0, 28.109228]], "positions": [[1.843575, 0.0, 0.601526], [12.701089, 0.0, 6.201237], [11.304603, 0.0, 11.800948], [7.944416, 1.5195, 0.662049], [6.54793, 1.5195, 6.26176], [5.151444, 1.5195, 11.861471], [5.793474, 0.0, 1.457774], [4.396988, 0.0, 7.057485], [3.000502, 0.0, 12.657196], [11.838712, 1.5195, 1.433347], [10.442226, 1.5195, 7.033058], [9.04574, 1.5195, 12.632769], [9.459689, 0.0, 2.403429], [8.063203, 0.0, 8.00314], [6.666717, 0.0, 13.602851], [3.411451, 1.5195, 2.442727], [2.014965, 1.5195, 8.042438], [12.872479, 1.5195, 13.642149], [1.345476, 0.0, 3.159349], [12.20299, 0.0, 8.75906], [7.452186, 1.5195, 3.119068], [6.0557, 1.5195, 8.718779], [5.154377, 0.0, 4.171498], [3.757891, 0.0, 9.771209], [11.236593, 1.5195, 4.142018], [9.840107, 1.5195, 9.741729], [8.970772, 0.0, 4.974599], [7.574286, 0.0, 10.57431], [2.899218, 1.5195, 5.010889], [13.756732, 1.5195, 10.6106], [7.633197, 0.0, 1.765073], [6.236711, 0.0, 7.364784], [4.840225, 0.0, 12.964495], [1.512568, 1.5195, 1.756513], [12.370082, 1.5195, 7.356224], [10.973596, 1.5195, 12.955935], [3.24458, 0.0, 3.853358], [1.848094, 0.0, 9.453069], [9.325012, 1.5195, 3.817096], [7.928526, 1.5195, 9.416807], [10.842099, 0.0, 1.146138], [9.445613, 0.0, 6.745849], [8.049127, 0.0, 12.34556], [4.790543, 1.5195, 1.178612], [3.394057, 1.5195, 6.778323], [14.251571, 1.5195, 12.378034], [12.235458, 0.0, 4.432052], [10.838972, 0.0, 10.031763], [6.149741, 1.5195, 4.47], [4.753255, 1.5195, 10.069711], [9.938428, 0.0, 17.505845], [8.568446, 0.0, 23.149825], [3.877211, 1.5195, 17.273987], [14.761229, 1.5195, 22.917967], [13.623152, 0.0, 18.179898], [12.25317, 0.0, 23.823878], [7.780383, 1.5195, 18.321794], [6.410401, 1.5195, 23.965774], [5.49859, 0.0, 19.414786], [16.382608, 0.0, 25.058766], [11.385496, 1.5195, 19.27256], [10.015514, 1.5195, 24.91654], [10.809118, 0.0, 14.348069], [9.439136, 0.0, 19.992049], [8.069154, 0.0, 25.636029], [4.755881, 1.5195, 14.51657], [15.639899, 1.5195, 20.16055], [14.269917, 1.5195, 25.80453], [14.483285, 0.0, 15.272031], [13.113303, 0.0, 20.916011], [11.743321, 0.0, 26.559991], [8.505256, 1.5195, 15.425513], [7.135274, 1.5195, 21.069493], [5.765292, 1.5195, 26.713473], [6.380314, 0.0, 16.241444], [5.010332, 0.0, 21.885424], [15.89435, 0.0, 27.529404], [12.309817, 1.5195, 16.076133], [10.939835, 1.5195, 21.720113], [9.569853, 1.5195, 27.364093], [15.707676, 0.0, 18.614516], [14.337694, 0.0, 24.258496], [9.588973, 1.5195, 18.630696], [8.218991, 1.5195, 24.274676], [12.621048, 0.0, 14.971732], [11.251066, 0.0, 20.615712], [9.881084, 0.0, 26.259692], [6.658873, 1.5195, 15.143896], [5.288891, 1.5195, 20.787876], [16.172909, 1.5195, 26.431856], [6.77694, 0.0, 18.040223], [5.406958, 0.0, 23.684203], [12.632261, 1.5195, 17.878295], [11.262279, 1.5195, 23.522275], [9.500762, 0.0, 15.708174], [8.13078, 0.0, 21.352154], [6.760798, 0.0, 26.996134], [3.230416, 1.5195, 15.589195], [14.114434, 1.5195, 21.233175], [12.744452, 1.5195, 26.877155]]}, "structure_after_relaxing_A": {"symbols": ["O", "O", "O", "O", "O", "O", "O", "O", "O", "O", "O", "O", "O", "O", "O", "O", "O", "O", "O", "O", "O", "O", "O", "O", "O", "O", "O", "O", "O", "O", "Al", "Al", "Al", "Ga", "Ga", "Ga", "Ga", "Ga", "Ga", "Ga", "Ga", "Ga", "Ga", "Ga", "Ga", "Ga", "Ga", "Ga", "Ga", "Ga", "O", "O", "O", "O", "O", "O", "O", "O", "O", "O", "O", "O", "O", "O", "O", "O", "O", "O", "O", "O", "O", "O", "O", "O", "O", "O", "O", "O", "O", "O", "In", "In", "Al", "Al", "Al", "Al", "Al", "Al", "Al", "Al", "Ga", "Ga", "Ga", "Ga", "Ga", "Ga", "Ga", "Ga", "Ga", "Ga"], "cell": [[12.254, 0.0, 0.0], [0.0, 3.039, 0.0], [5.33783, 0.0, 28.109228]], "positions": [[1.870924, 0.0, 0.598203], [12.701089, 0.0, 6.201237], [11.296746, 0.0, 11.811711], [7.89512, 1.5195, 0.652026], [6.54793, 1.5195, 6.26176], [5.189719, 1.5195, 11.881152], [5.763915, 0.0, 1.418298], [4.396988, 0.0, 7.057485], [3.035644, 0.0, 12.686074], [11.850942, 1.5195, 1.466377], [10.442226, 1.5195, 7.033058], [9.040653, 1.5195, 12.645951], [9.448356, 0.0, 2.386154], [8.063203, 0.0, 8.00314], [6.701543, 0.0, 13.695631], [3.415917, 1.5195, 2.427838], [2.014965, 1.5195, 8.042438], [12.875487, 1.5195, 13.654821], [1.351425, 0.0, 3.163567], [12.20299, 0.0, 8.75906], [7.443175, 1.5195, 3.111292], [6.0557, 1.5195, 8.718779], [5.157661, 0.0, 4.16637], [3.757891, 0.0, 9.771209], [11.231733, 1.5195, 4.147409], [9.840107, 1.5195, 9.741729], [8.970772, 0.0, 4.974599], [7.578029, 0.0, 10.589565], [2.899218, 1.5195, 5.010889], [13.771151, 1.5195, 10.623247], [7.604394, 0.0, 1.765418], [6.236711, 0.0, 7.364784], [4.89749, 0.0, 13.001011], [1.520517, 1.5195, 1.756074], [12.370082, 1.5195, 7.356224], [10.959702, 1.5195, 12.968618], [3.248239, 0.0, 3.847756], [1.848094, 0.0, 9.453069], [9.323473, 1.5195, 3.810572], [7.928526, 1.5195, 9.416807], [10.860056, 0.0, 1.151225], [9.445613, 0.0, 6.745849], [8.038688, 0.0, 12.374739], [4.756449, 1.5195, 1.115395], [3.394057, 1.5195, 6.778323], [14.266016, 1.5195, 12.391175], [12.235458, 0.0, 4.432052], [10.836976, 0.0, 10.038673], [6.149741, 1.5195, 4.47], [4.759347, 1.5195, 10.084933], [9.913549, 0.0, 17.489829], [8.568446, 0.0, 23.149825], [3.911213, 1.5195, 17.266553], [14.761229, 1.5195, 22.917967], [13.623152, 0.0, 18.179898], [12.245964, 0.0, 23.813035], [7.780383, 1.5195, 18.321794], [6.41926, 1.5195, 23.980658], [5.49859, 0.0, 19.414786], [16.363566, 0.0, 25.031822], [11.385496, 1.5195, 19.27256], [10.034065, 1.5195, 24.937653], [10.82968, 0.0, 14.385136], [9.439136, 0.0, 19.992049], [8.100582, 0.0, 25.65451], [4.738979, 1.5195, 14.366589], [15.639899, 1.5195, 20.16055], [14.253442, 1.5195, 25.825986], [14.518389, 0.0, 15.322269], [13.113303, 0.0, 20.916011], [11.804556, 0.0, 26.589625], [8.452433, 1.5195, 15.367851], [7.135274, 1.5195, 21.069493], [5.728829, 1.5195, 26.682362], [6.341648, 0.0, 16.209702], [5.010332, 0.0, 21.885424], [15.83359, 0.0, 27.471631], [12.323442, 1.5195, 16.085032], [10.939835, 1.5195, 21.720113], [9.674261, 1.5195, 27.4256], [15.707676, 0.0, 18.614516], [14.308001, 0.0, 24.264321], [9.588973, 1.5195, 18.630696], [8.240607, 1.5195, 24.28382], [12.666727, 0.0, 14.999184], [11.251066, 0.0, 20.615712], [9.933878, 0.0, 26.304412], [6.578284, 1.5195, 15.090006], [5.288891, 1.5195, 20.787876], [16.14109, 1.5195, 26.387144], [6.766448, 0.0, 18.019181], [5.406958, 0.0, 23.684203], [12.639464, 1.5195, 17.881216], [11.262279, 1.5195, 23.522275], [9.458409, 0.0, 15.693847], [8.13078, 0.0, 21.352154], [6.732111, 0.0, 26.934736], [3.29307, 1.5195, 15.558032], [14.114434, 1.5195, 21.233175], [12.781562, 1.5195, 26.992419]]}}, "run_times": ["r²SCAN relaxation of a strained layer in the DFT code, 2 runs (20 atoms): 27 to 32 s each on 16 vCPUs (AMD EPYC).", "r²SCAN bands and permittivity of a strained layer in the DFT code, 2 runs (20 atoms): 79 to 83 s each on 16 vCPUs (AMD EPYC).", "r²SCAN, HSE06, dielectric-dependent hybrid and spin–orbit levels of a strained layer in the DFT code, 2 runs (20 atoms): 87 to 134 s each on 16 vCPUs (AMD EPYC, Intel Xeon).", "r²SCAN relaxation of the superlattice (100 atoms): 273 s on 16 vCPUs (Intel Xeon)."]}